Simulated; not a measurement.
{"material": "bilayer ZrTeSe", "family": "van der Waals bilayers", "design": {"layer": "ZrTeSe"}, "joint": "bilayer ZrTeSe", "method": "Two layers in vacuum, at 0 K, with their atoms and lattice relaxed in r²SCAN+rVV10 (PAW, 500 eV, and 700 eV for the lattice). They are also pressed up to 1.2 Å closer and relaxed again, and the lower minimum is kept. Stiffnesses are those between the layers' centres of mass, with each plane of atoms free to move as a whole, and that for shear is the mean of two directions. The parted layers keep the joint's lattice. Where a crystal has two unlike gaps that alternate, only one is calculated. Band gaps are found on a k-mesh, where any spin–orbit shift is r²SCAN's, and any shift to HSE06 is interpolated from a mesh that may be coarser. Energies and forces have no spin–orbit coupling or dipole correction. No other stacking, magnetic order or charge-density wave is sought.", "check_against_measurements": {"summary": "Against the shear modes of few-layer graphene, hBN and 18 stacks of chalcogenides, measured by Raman scattering or pump and probe, the mean shear stiffness was 38% off in a change between two of them, and it met the check's bar only without Bi₂Te₃ (Zhao et al., 2014), which had been set aside beforehand. It was too low in every case, and by 26 to 62% in the tellurides, among them MnBi₂Te₄ (Bartram et al., 2022), the only magnet or ternary, and one crystal's softer direction was threefold off (Froehlicher et al., 2017). Against breathing modes the normal stiffness was too low in 17 of 20 crystals, and most of its error is from Bi₂Te₃ and MnBi₂Te₄, whose measurements others contradict. The gap was 0.15 Å wider on average than 26 bulk crystals' (Crystallography Open Database), or 0.08 Å without the four whose outermost atoms are pnictogens. The work of separation missed its bar, and at 0.19 J/m² off in a change did no better than predicting none.", "properties": {"shear stiffness": {"bar": "met", "least_change_taken_as_resolved": "40%"}, "normal stiffness": {"bar": "missed, with an error in a change of 76% on all 20 crystals, against a bar of 28%, and 104% for predicting no change", "least_change_taken_as_resolved": "80%"}, "gap between the layers": {"bar": "missed, with an error in a change of 0.33 Å, against a bar of 0.15, and 0.64 for predicting no change", "least_change_taken_as_resolved": "0.35 Å"}}, "failed": {"work of separation": "an error in a change of 0.19 J/m², against a bar of 0.10 and 0.19 for predicting no change"}}, "start": "The layers began as they lie in a library's structure of the crystal, which a learned potential had relaxed. The library doesn't list that structure as measured. Their gap began at 3.57 Å. Once relaxed, they were pressed 1.2 Å closer and relaxed again, which led to the same energy, within 0.002 J/m².", "spins": "The calculation has no spin polarisation.", "k_mesh": [16, 16], "values": {"normal_stiffness_GPa_per_nm": 56.0, "breathing_mode_per_cm": 28.9, "breathing_mode_share_of_rigid_motion": 1.0, "shear_stiffness_GPa_per_nm": 17.8, "shear_modes_per_cm": [16.3, 16.3], "gap_between_outermost_nuclei_angstrom": 3.184, "nearest_atoms": "Te–Se", "nearest_distance_angstrom": 3.9, "work_of_separation_J_per_m2": 0.298, "rigid_pull_angstrom_and_J_per_m2": [[-0.356, 0.053], [-0.176, 0.0108], [0.004, 0.0], [0.184, 0.0081], [0.364, 0.0267], [0.544, 0.0503], [0.724, 0.0756], [0.904, 0.1003], [1.084, 0.1235]], "one_layer_as_it_lies_in_the_joint": {"method": "HSE06 plus r²SCAN's spin–orbit shift; so small a gap may close between the mesh's points", "band_gap_eV": 0.13}, "bilayer": {"method": "HSE06 plus r²SCAN's spin–orbit shift", "band_gap_eV": 0}}, "structure_before_relaxing": {"lattice_angstrom": [[3.8954, 0.0, 0.0], [-1.9477, 3.3735, 0.0], [0.0, 0.0, 25.92]], "symbols": ["Zr", "Se", "Te", "Zr", "Se", "Te"], "positions_angstrom": [[0.0, 0.0, 9.296], [0.0, 2.249, 7.803], [1.948, 1.125, 11.176], [0.0, 0.0, 16.236], [0.0, 2.249, 14.744], [1.948, 1.125, 18.117]], "layer": [0, 0, 0, 1, 1, 1]}, "structure": {"lattice_angstrom": [[3.8942, 0.0, 0.0], [-1.9471, 3.3724, 0.0], [0.0, 0.0, 25.92]], "symbols": ["Zr", "Se", "Te", "Zr", "Se", "Te"], "positions_angstrom": [[0.0, 0.0, 9.509], [0.0, 2.248, 8.044], [1.947, 1.124, 11.365], [0.0, 0.0, 16.016], [0.0, 2.248, 14.549], [1.947, 1.124, 17.872]], "layer": [0, 0, 0, 1, 1, 1]}, "run_times": ["r²SCAN+rVV10 relaxation of the lattice in the DFT code, 2 runs (6 atoms): 141 to 249 s each on 4 vCPUs (Intel Xeon).", "r²SCAN+rVV10 relaxation, 3 runs (3 to 6 atoms): 30 to 58 s each on 4 vCPUs (Intel Xeon).", "r²SCAN+rVV10 single points, 6 runs (6 atoms): 91 to 616 s each on 4 vCPUs (Intel Xeon).", "r²SCAN+rVV10 band edges, 4 runs (3 to 6 atoms): 4 to 15 s each on 16 vCPUs (AMD EPYC, Intel Xeon).", "r²SCAN spin–orbit band edges, 2 runs (3 to 6 atoms): 10 to 58 s each on 16 vCPUs (AMD EPYC, Intel Xeon).", "HSE06 band edges, 2 runs (3 to 6 atoms): 33 to 51 s each on 16 vCPUs (Intel Xeon)."]}